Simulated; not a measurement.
{"material": "amorphous Ta₀.₉Hf₀.₁O₂.₄₅ on GaN", "family": "amorphous insulators on GaN and silicon carbide", "design": {"channel": "GaN", "host": "Ta", "guest": "Hf", "share": 0.1, "nitrogen": 0}, "what": "one periodic stack of amorphous Ta₀.₉Hf₀.₁O₂.₄₅ and GaN(0001), with two interfaces", "formula": "Ga120Hf3Ta26H18N120O80", "method": "Quenched from the melt with the learned potential PET-MAD, and partly relaxed in r²SCAN with the channel's inner planes held. The barriers use this stack's line-up, HSE06 edges for the channel, and dielectric-dependent PBE0 edges for the vibrating glass. The channel is two mirrored halves, whose backs are capped with hydrogen and face each other across a gap.", "check_against_measurements": {"summary": "Barriers for holes were compared with 18 photoemission values from three groups, mostly of simple oxides on GaN. A change of insulator within one group's values was 0.63 eV off, against 1.03 eV for predicting no change, but among the metal oxides alone it was hardly better than predicting no change. Barriers for electrons failed the same check (1.6 eV off, no better than no change), and oxynitrides, the interface's own dipole and the other properties are unchecked.", "properties": {"barrier for holes": {"bar": "missed, with an error in a change of 0.63 eV, where 0.5 was allowed and predicting no change gives 1.03", "least_change_taken_as_resolved": "0.65 eV"}}, "failed": {"barrier for electrons": "an error in a change of 1.63 eV, against a bar of 0.50 and 1.60 for predicting no change"}}, "known_limit": "Against 12 measured cases on GaN and SiC, ten of this method's conduction edges were within about 0.8 eV, as often high as low. MgO's was about 3 eV too low, and that of an oxide of Al and Ti 1.5 eV too high. So a change in the barrier for electrons between insulators was no better than predicting none.", "caveats": ["By our own rule, a cell is partly crystallised if its cations' strongest Bragg peak is over half a perfect crystal's. Glassy ones have 0.15 to 0.4 of it, and some lie between.", "The hybrid's gaps of these glasses can miss those of real films by about 2 eV either way. Silica's is 9.9 eV against a measured 8.9 (Afanas'ev and Stesmans, 2000), and MgO's barriers on GaN are 2.3 eV for holes and 0.1 for electrons, against a measured 1.2 and 2.8 (Supardan and colleagues, 2019)."], "against_photoemission": "This very pair wasn't compared. In the check's Ta₂O₅ on GaN, the insulator's conduction edge over the channel's valence edge is 0.78 eV above one group's measured value, and the barrier for holes is 0.44 eV above one group's measured value. This design may miss by another amount.", "quench_ps": 13.8, "partly_crystallised": false, "strongest_bragg_peak_of_the_cations": 0.316, "barriers_ev": {"electrons": 1.88, "holes": 0.592}, "r2scan_gap_at_one_k_point_ev": 2.428, "largest_force_left_ev_angstrom": 0.093, "structure_from_learned_potential": {"lattice_angstrom": [[9.567, 5.524, 0.0], [-9.567, 5.524, 0.0], [0.0, 0.0, 46.797]], "sites_fractional": [["Ga", 0.0023, 0.5077, 0.5992], ["Ga", 0.1634, 0.8355, 0.5984], ["Ga", 0.9942, 0.0011, 0.5988], ["Ga", 0.168, 0.3396, 0.5987], ["Ga", 0.3375, 0.6788, 0.6022], ["Ga", 0.3338, 0.1686, 0.5997], ["Ga", 0.5002, 0.5026, 0.5974], ["Ga", 0.6647, 0.8364, 0.5991], ["Ga", 0.4998, 0.0048, 0.5958], ["Ga", 0.6646, 0.3358, 0.5979], ["Ga", 0.8286, 0.6705, 0.5987], ["Ga", 0.8351, 0.1736, 0.5996], ["N", 0.1688, 0.6702, 0.5861], ["N", 0.3287, 0.0011, 0.5849], ["N", 0.1647, 0.1684, 0.5866], ["N", 0.3339, 0.5082, 0.5871], ["N", 0.5009, 0.837, 0.5849], ["N", 0.4984, 0.3335, 0.5847], ["N", 0.6647, 0.6708, 0.5845], ["N", 0.8311, 0.006, 0.5858], ["N", 0.6706, 0.1732, 0.585], ["N", 0.8335, 0.5046, 0.5858], ["N", 0.9959, 0.837, 0.5855], ["N", 0.001, 0.34, 0.5858], ["Ga", 0.1677, 0.6669, 0.5443], ["Ga", 0.3321, 0.0001, 0.5436], ["Ga", 0.1666, 0.1666, 0.5444], ["Ga", 0.3334, 0.502, 0.5446], ["Ga", 0.4999, 0.8326, 0.5438], ["Ga", 0.4996, 0.3328, 0.5435], ["Ga", 0.6668, 0.6675, 0.5435], ["Ga", 0.8327, 0.0007, 0.544], ["Ga", 0.668, 0.1679, 0.5435], ["Ga", 0.8337, 0.5008, 0.544], ["Ga", 0.9994, 0.8338, 0.5439], ["Ga", 0.9999, 0.3342, 0.544], ["N", 0.0, 0.5, 0.5304], ["N", 0.1667, 0.8333, 0.5304], ["N", 0.0, 0.0, 0.5304], ["N", 0.1667, 0.3333, 0.5304], ["N", 0.3333, 0.6667, 0.5304], ["N", 0.3333, 0.1667, 0.5304], ["N", 0.5, 0.5, 0.5304], ["N", 0.6667, 0.8333, 0.5304], ["N", 0.5, 0.0, 0.5304], ["N", 0.6667, 0.3333, 0.5304], ["N", 0.8333, 0.6667, 0.5304], ["N", 0.8333, 0.1667, 0.5304], ["Ga", 0.0, 0.5, 0.4886], ["Ga", 0.1667, 0.8333, 0.4886], ["Ga", 0.0, 0.0, 0.4886], ["Ga", 0.1667, 0.3333, 0.4886], ["Ga", 0.3333, 0.6667, 0.4886], ["Ga", 0.3333, 0.1667, 0.4886], ["Ga", 0.5, 0.5, 0.4886], ["Ga", 0.6667, 0.8333, 0.4886], ["Ga", 0.5, 0.0, 0.4886], ["Ga", 0.6667, 0.3333, 0.4886], ["Ga", 0.8333, 0.6667, 0.4886], ["Ga", 0.8333, 0.1667, 0.4886], ["N", 0.1667, 0.6667, 0.4749], ["N", 0.3333, 1.0, 0.4749], ["N", 0.1667, 0.1667, 0.4749], ["N", 0.3333, 0.5, 0.4749], ["N", 0.5, 0.8333, 0.4749], ["N", 0.5, 0.3333, 0.4749], ["N", 0.6667, 0.6667, 0.4749], ["N", 0.8333, 1.0, 0.4749], ["N", 0.6667, 0.1667, 0.4749], ["N", 0.8333, 0.5, 0.4749], ["N", 0.0, 0.8333, 0.4749], ["N", 1.0, 0.3333, 0.4749], ["Ga", 0.1667, 0.6667, 0.4331], ["Ga", 0.3333, 1.0, 0.4331], ["Ga", 0.1667, 0.1667, 0.4331], ["Ga", 0.3333, 0.5, 0.4331], ["Ga", 0.5, 0.8333, 0.4331], ["Ga", 0.5, 0.3333, 0.4331], ["Ga", 0.6667, 0.6667, 0.4331], ["Ga", 0.8333, 1.0, 0.4331], ["Ga", 0.6667, 0.1667, 0.4331], ["Ga", 0.8333, 0.5, 0.4331], ["Ga", 0.0, 0.8333, 0.4331], ["Ga", 1.0, 0.3333, 0.4331], ["N", 0.0, 0.5, 0.4194], ["N", 0.1667, 0.8333, 0.4194], ["N", 0.0, 0.0, 0.4194], ["N", 0.1667, 0.3333, 0.4194], ["N", 0.3333, 0.6667, 0.4194], ["N", 0.3333, 0.1667, 0.4194], ["N", 0.5, 0.5, 0.4194], ["N", 0.6667, 0.8333, 0.4194], ["N", 0.5, 0.0, 0.4194], ["N", 0.6667, 0.3333, 0.4194], ["N", 0.8333, 0.6667, 0.4194], ["N", 0.8333, 0.1667, 0.4194], ["Ga", 0.0, 0.5, 0.3776], ["Ga", 0.1667, 0.8333, 0.3776], ["Ga", 0.0, 0.0, 0.3776], ["Ga", 0.1667, 0.3333, 0.3776], ["Ga", 0.3333, 0.6667, 0.3776], ["Ga", 0.3333, 0.1667, 0.3776], ["Ga", 0.5, 0.5, 0.3776], ["Ga", 0.6667, 0.8333, 0.3776], ["Ga", 0.5, 0.0, 0.3776], ["Ga", 0.6667, 0.3333, 0.3776], ["Ga", 0.8333, 0.6667, 0.3776], ["Ga", 0.8333, 0.1667, 0.3776], ["N", 0.1667, 0.6667, 0.3639], ["N", 0.3333, 1.0, 0.3639], ["N", 0.1667, 0.1667, 0.3639], ["N", 0.3333, 0.5, 0.3639], ["N", 0.5, 0.8333, 0.3639], ["N", 0.5, 0.3333, 0.3639], ["N", 0.6667, 0.6667, 0.3639], ["N", 0.8333, 1.0, 0.3639], ["N", 0.6667, 0.1667, 0.3639], ["N", 0.8333, 0.5, 0.3639], ["N", 0.0, 0.8333, 0.3639], ["N", 1.0, 0.3333, 0.3639], ["H", 0.3333, 1.0, 0.3421], ["H", 0.1667, 0.1667, 0.3421], ["H", 0.3333, 0.5, 0.3421], ["H", 0.5, 0.8333, 0.3421], ["H", 0.6667, 0.6667, 0.3421], ["H", 0.6667, 0.1667, 0.3421], ["H", 0.8333, 0.5, 0.3421], ["H", 0.0, 0.8333, 0.3421], ["H", 1.0, 0.3333, 0.3421], ["Ga", 0.9905, 0.4917, 0.999], ["Ga", 0.1666, 0.8353, 0.0018], ["Ga", 0.9974, 0.9991, 0.0023], ["Ga", 0.1631, 0.3284, 0.0017], ["Ga", 0.3276, 0.6628, 0.0002], ["Ga", 0.3275, 0.1648, 0.9996], ["Ga", 0.4935, 0.498, 0.9988], ["Ga", 0.6656, 0.8321, 0.002], ["Ga", 0.499, 0.9991, 1.0], ["Ga", 0.665, 0.3362, 0.9996], ["Ga", 0.8319, 0.665, 0.0013], ["Ga", 0.8311, 0.1632, 0.0005], ["N", 0.1592, 0.6612, 0.0126], ["N", 0.3353, 0.0031, 0.0142], ["N", 0.1649, 0.1648, 0.0153], ["N", 0.3291, 0.4993, 0.0139], ["N", 0.4946, 0.8295, 0.0137], ["N", 0.4955, 0.3325, 0.0132], ["N", 0.6623, 0.6626, 0.0132], ["N", 0.8314, 0.9991, 0.0151], ["N", 0.6643, 0.1669, 0.0128], ["N", 0.8311, 0.4981, 0.0146], ["N", 0.999, 0.8325, 0.0142], ["N", 0.9965, 0.3306, 0.0138], ["Ga", 0.1653, 0.6651, 0.0551], ["Ga", 0.3344, 0.0014, 0.0556], ["Ga", 0.1672, 0.1667, 0.0562], ["Ga", 0.3334, 0.5001, 0.0555], ["Ga", 0.499, 0.8329, 0.0555], ["Ga", 0.4994, 0.3333, 0.0549], ["Ga", 0.6657, 0.6654, 0.0553], ["Ga", 0.8335, 0.0005, 0.0562], ["Ga", 0.6663, 0.167, 0.0551], ["Ga", 0.8332, 0.4993, 0.0557], ["Ga", 1.0, 0.8332, 0.0559], ["Ga", 0.9995, 0.3332, 0.0555], ["N", 0.0, 0.5, 0.0692], ["N", 0.1667, 0.8333, 0.0692], ["N", 0.0, 0.0, 0.0692], ["N", 0.1667, 0.3333, 0.0692], ["N", 0.3333, 0.6667, 0.0692], ["N", 0.3333, 0.1667, 0.0692], ["N", 0.5, 0.5, 0.0692], ["N", 0.6667, 0.8333, 0.0692], ["N", 0.5, 0.0, 0.0692], ["N", 0.6667, 0.3333, 0.0692], ["N", 0.8333, 0.6667, 0.0692], ["N", 0.8333, 0.1667, 0.0692], ["Ga", 0.0, 0.5, 0.111], ["Ga", 0.1667, 0.8333, 0.111], ["Ga", 0.0, 0.0, 0.111], ["Ga", 0.1667, 0.3333, 0.111], ["Ga", 0.3333, 0.6667, 0.111], ["Ga", 0.3333, 0.1667, 0.111], ["Ga", 0.5, 0.5, 0.111], ["Ga", 0.6667, 0.8333, 0.111], ["Ga", 0.5, 0.0, 0.111], ["Ga", 0.6667, 0.3333, 0.111], ["Ga", 0.8333, 0.6667, 0.111], ["Ga", 0.8333, 0.1667, 0.111], ["N", 0.1667, 0.6667, 0.1247], ["N", 0.3333, 1.0, 0.1247], ["N", 0.1667, 0.1667, 0.1247], ["N", 0.3333, 0.5, 0.1247], ["N", 0.5, 0.8333, 0.1247], ["N", 0.5, 0.3333, 0.1247], ["N", 0.6667, 0.6667, 0.1247], ["N", 0.8333, 1.0, 0.1247], ["N", 0.6667, 0.1667, 0.1247], ["N", 0.8333, 0.5, 0.1247], ["N", 0.0, 0.8333, 0.1247], ["N", 1.0, 0.3333, 0.1247], ["Ga", 0.1667, 0.6667, 0.1665], ["Ga", 0.3333, 1.0, 0.1665], ["Ga", 0.1667, 0.1667, 0.1665], ["Ga", 0.3333, 0.5, 0.1665], ["Ga", 0.5, 0.8333, 0.1665], ["Ga", 0.5, 0.3333, 0.1665], ["Ga", 0.6667, 0.6667, 0.1665], ["Ga", 0.8333, 1.0, 0.1665], ["Ga", 0.6667, 0.1667, 0.1665], ["Ga", 0.8333, 0.5, 0.1665], ["Ga", 0.0, 0.8333, 0.1665], ["Ga", 1.0, 0.3333, 0.1665], ["N", 0.0, 0.5, 0.1802], ["N", 0.1667, 0.8333, 0.1802], ["N", 0.0, 0.0, 0.1802], ["N", 0.1667, 0.3333, 0.1802], ["N", 0.3333, 0.6667, 0.1802], ["N", 0.3333, 0.1667, 0.1802], ["N", 0.5, 0.5, 0.1802], ["N", 0.6667, 0.8333, 0.1802], ["N", 0.5, 0.0, 0.1802], ["N", 0.6667, 0.3333, 0.1802], ["N", 0.8333, 0.6667, 0.1802], ["N", 0.8333, 0.1667, 0.1802], ["Ga", 0.0, 0.5, 0.222], ["Ga", 0.1667, 0.8333, 0.222], ["Ga", 0.0, 0.0, 0.222], ["Ga", 0.1667, 0.3333, 0.222], ["Ga", 0.3333, 0.6667, 0.222], ["Ga", 0.3333, 0.1667, 0.222], ["Ga", 0.5, 0.5, 0.222], ["Ga", 0.6667, 0.8333, 0.222], ["Ga", 0.5, 0.0, 0.222], ["Ga", 0.6667, 0.3333, 0.222], ["Ga", 0.8333, 0.6667, 0.222], ["Ga", 0.8333, 0.1667, 0.222], ["N", 0.1667, 0.6667, 0.2357], ["N", 0.3333, 1.0, 0.2357], ["N", 0.1667, 0.1667, 0.2357], ["N", 0.3333, 0.5, 0.2357], ["N", 0.5, 0.8333, 0.2357], ["N", 0.5, 0.3333, 0.2357], ["N", 0.6667, 0.6667, 0.2357], ["N", 0.8333, 1.0, 0.2357], ["N", 0.6667, 0.1667, 0.2357], ["N", 0.8333, 0.5, 0.2357], ["N", 0.0, 0.8333, 0.2357], ["N", 1.0, 0.3333, 0.2357], ["H", 0.3333, 1.0, 0.2575], ["H", 0.1667, 0.1667, 0.2575], ["H", 0.3333, 0.5, 0.2575], ["H", 0.5, 0.8333, 0.2575], ["H", 0.6667, 0.6667, 0.2575], ["H", 0.6667, 0.1667, 0.2575], ["H", 0.8333, 0.5, 0.2575], ["H", 0.0, 0.8333, 0.2575], ["H", 1.0, 0.3333, 0.2575], ["O", 0.4518, 0.4839, 0.9598], ["O", 0.123, 0.4421, 0.9192], ["O", 0.0561, 0.6716, 0.9258], ["Hf", 0.6062, 0.9094, 0.7197], ["Ta", 0.0049, 0.7013, 0.6655], ["Ta", 0.7859, 0.8206, 0.6671], ["O", 0.6549, 0.6434, 0.6835], ["O", 0.9579, 0.8286, 0.6807], ["Ta", 0.0886, 0.8183, 0.8965], ["Ta", 0.027, 0.4998, 0.7858], ["O", 0.855, 0.3968, 0.9081], ["O", 0.6832, 0.3448, 0.6386], ["O", 0.3153, 0.1767, 0.96], ["O", 0.6331, 0.8759, 0.8098], ["O", 0.3224, 0.6002, 0.7475], ["O", 0.0753, 0.6745, 0.7989], ["O", 0.6434, 0.3613, 0.8636], ["O", 0.8276, 0.525, 0.6775], ["O", 0.8043, 0.7432, 0.7962], ["Ta", 0.5612, 0.7525, 0.8874], ["Ta", 0.9557, 0.8008, 0.8256], ["O", 0.413, 0.5997, 0.9065], ["O", 0.6749, 0.8337, 0.6381], ["Ta", 0.5496, 0.9777, 0.8335], ["Ta", 0.408, 0.2423, 0.755], ["Ta", 0.4357, 0.8986, 0.6635], ["O", 0.7451, 0.1458, 0.9123], ["O", 0.3033, 0.317, 0.9175], ["O", 0.3663, 0.8685, 0.8105], ["O", 0.4933, 0.8066, 0.8581], ["O", 0.502, 0.861, 0.9159], ["O", 0.0909, 0.8043, 0.8581], ["Ta", 0.1317, 0.1351, 0.9353], ["Ta", 0.8568, 0.5476, 0.9335], ["Ta", 0.9297, 0.3033, 0.9301], ["O", 0.1517, 0.3276, 0.6381], ["O", 0.7294, 0.8839, 0.9066], ["O", 0.9556, 0.0027, 0.6393], ["Ta", 0.8411, 0.3564, 0.6593], ["Hf", 0.623, 0.1869, 0.8808], ["O", 0.6849, 0.8611, 0.9637], ["O", 0.2769, 0.862, 0.9047], ["O", 0.6054, 0.0003, 0.6819], ["O", 0.9922, 0.5145, 0.6402], ["O", 0.4621, 0.0509, 0.8572], ["O", 0.0193, 0.0185, 0.9637], ["O", 0.4349, 0.4235, 0.7432], ["O", 0.037, 0.5128, 0.7455], ["O", 0.3591, 0.063, 0.7727], ["Ta", 0.3115, 0.4414, 0.7699], ["O", 0.5225, 0.4874, 0.6354], ["O", 0.1442, 0.4857, 0.7009], ["O", 0.332, 0.979, 0.679], ["O", 0.2241, 0.8645, 0.9641], ["O", 0.5003, 0.1829, 0.9128], ["O", 0.9401, 0.4441, 0.9598], ["Ta", 0.0085, 0.3287, 0.7233], ["O", 0.6077, 0.0512, 0.7444], ["O", 0.1624, 0.4526, 0.7949], ["O", 0.8681, 0.2355, 0.7518], ["O", 0.519, 0.3288, 0.6835], ["O", 0.842, 0.372, 0.7938], ["O", 0.6398, 0.799, 0.7504], ["O", 0.1235, 0.7073, 0.6932], ["Ta", 0.2945, 0.4711, 0.9348], ["O", 0.3332, 0.1551, 0.7204], ["O", 0.3606, 0.7347, 0.64], ["O", 0.612, 0.6322, 0.8673], ["Ta", 0.6413, 0.4911, 0.6632], ["O", 0.8455, 0.3208, 0.6967], ["O", 0.8517, 0.6575, 0.9628], ["O", 0.4065, 0.7835, 0.7033], ["O", 0.2995, 0.2701, 0.7837], ["O", 0.1138, 0.9235, 0.8023], ["Ta", 0.2445, 0.8804, 0.7859], ["O", 0.6178, 0.1122, 0.8022], ["O", 0.1458, 0.3214, 0.7443], ["O", 0.5046, 0.9727, 0.9597], ["O", 0.3466, 0.1712, 0.6383], ["O", 0.4726, 0.5747, 0.7935], ["O", 0.8143, 0.6694, 0.6382], ["O", 0.0003, 0.175, 0.9189], ["Ta", 0.0395, 0.1741, 0.6601], ["O", 0.1568, 0.3206, 0.9623], ["O", 0.8404, 0.609, 0.8417], ["O", 0.5063, 0.0253, 0.6339], ["O", 0.661, 0.366, 0.9611], ["Ta", 0.6794, 0.9765, 0.9355], ["O", 0.7685, 0.9138, 0.6974], ["O", 0.8208, 0.1524, 0.9609], ["Ta", 0.2293, 0.6591, 0.7226], ["Ta", 0.7223, 0.5486, 0.8726], ["O", 0.6047, 0.3054, 0.7583], ["O", 0.1738, 0.1503, 0.6789], ["Ta", 0.3312, 0.826, 0.9401], ["O", 0.881, 0.6771, 0.8981], ["O", 0.8661, 0.2134, 0.6402], ["O", 0.9103, 0.9013, 0.8466], ["O", 0.1129, 0.9925, 0.9096], ["O", 0.3128, 0.6558, 0.9581], ["O", 0.6649, 0.4894, 0.9149], ["O", 0.2265, 0.7895, 0.7497], ["Hf", 0.4948, 0.3218, 0.9361], ["Ta", 0.6393, 0.7448, 0.7878], ["O", 0.1264, 0.8098, 0.6365], ["Ta", 0.6985, 0.2099, 0.7697], ["Ta", 0.346, 0.155, 0.6784], ["O", 0.7064, 0.0948, 0.8555], ["O", 0.9705, 0.1872, 0.6951]]}, "structure_after_r2scan": {"lattice_angstrom": [[9.567, 5.524, 0.0], [-9.567, 5.524, 0.0], [0.0, 0.0, 46.797]], "sites_fractional": [["Ga", 0.0059, 0.5067, 0.5993], ["Ga", 0.1671, 0.8354, 0.5985], ["Ga", 0.997, 0.9997, 0.5988], ["Ga", 0.1708, 0.3374, 0.5994], ["Ga", 0.3405, 0.6779, 0.6027], ["Ga", 0.3377, 0.1681, 0.6005], ["Ga", 0.504, 0.502, 0.5982], ["Ga", 0.6675, 0.8349, 0.5994], ["Ga", 0.5017, 0.0035, 0.596], ["Ga", 0.6678, 0.3349, 0.5987], ["Ga", 0.8318, 0.6689, 0.5988], ["Ga", 0.8378, 0.172, 0.6001], ["N", 0.1719, 0.6696, 0.5861], ["N", 0.3317, 0.0014, 0.5849], ["N", 0.1681, 0.1673, 0.5868], ["N", 0.3367, 0.5067, 0.5876], ["N", 0.5037, 0.8362, 0.5851], ["N", 0.502, 0.3332, 0.5851], ["N", 0.6678, 0.6696, 0.5847], ["N", 0.8337, 0.0051, 0.5858], ["N", 0.6733, 0.1722, 0.5854], ["N", 0.8366, 0.5033, 0.586], ["N", 0.9989, 0.8359, 0.5855], ["N", 0.0042, 0.3386, 0.5861], ["Ga", 0.168, 0.6669, 0.5444], ["Ga", 0.3325, 0.0004, 0.5437], ["Ga", 0.1672, 0.1665, 0.5446], ["Ga", 0.3339, 0.5018, 0.545], ["Ga", 0.5002, 0.8326, 0.544], ["Ga", 0.5001, 0.3328, 0.5439], ["Ga", 0.667, 0.6673, 0.5437], ["Ga", 0.8329, 0.0006, 0.5442], ["Ga", 0.6684, 0.1679, 0.5438], ["Ga", 0.8339, 0.5006, 0.5442], ["Ga", 0.9997, 0.8337, 0.544], ["Ga", 0.0004, 0.334, 0.5443], ["N", 0.0, 0.5, 0.5304], ["N", 0.1667, 0.8333, 0.5304], ["N", 0.0, 0.0, 0.5304], ["N", 0.1667, 0.3333, 0.5304], ["N", 0.3333, 0.6667, 0.5304], ["N", 0.3333, 0.1667, 0.5304], ["N", 0.5, 0.5, 0.5304], ["N", 0.6667, 0.8333, 0.5304], ["N", 0.5, 0.0, 0.5304], ["N", 0.6667, 0.3333, 0.5304], ["N", 0.8333, 0.6667, 0.5304], ["N", 0.8333, 0.1667, 0.5304], ["Ga", 0.0, 0.5, 0.4886], ["Ga", 0.1667, 0.8333, 0.4886], ["Ga", 0.0, 0.0, 0.4886], ["Ga", 0.1667, 0.3333, 0.4886], ["Ga", 0.3333, 0.6667, 0.4886], ["Ga", 0.3333, 0.1667, 0.4886], ["Ga", 0.5, 0.5, 0.4886], ["Ga", 0.6667, 0.8333, 0.4886], ["Ga", 0.5, 0.0, 0.4886], ["Ga", 0.6667, 0.3333, 0.4886], ["Ga", 0.8333, 0.6667, 0.4886], ["Ga", 0.8333, 0.1667, 0.4886], ["N", 0.1667, 0.6667, 0.4749], ["N", 0.3333, 1.0, 0.4749], ["N", 0.1667, 0.1667, 0.4749], ["N", 0.3333, 0.5, 0.4749], ["N", 0.5, 0.8333, 0.4749], ["N", 0.5, 0.3333, 0.4749], ["N", 0.6667, 0.6667, 0.4749], ["N", 0.8333, 1.0, 0.4749], ["N", 0.6667, 0.1667, 0.4749], ["N", 0.8333, 0.5, 0.4749], ["N", 0.0, 0.8333, 0.4749], ["N", 1.0, 0.3333, 0.4749], ["Ga", 0.1667, 0.6667, 0.4331], ["Ga", 0.3333, 1.0, 0.4331], ["Ga", 0.1667, 0.1667, 0.4331], ["Ga", 0.3333, 0.5, 0.4331], ["Ga", 0.5, 0.8333, 0.4331], ["Ga", 0.5, 0.3333, 0.4331], ["Ga", 0.6667, 0.6667, 0.4331], ["Ga", 0.8333, 1.0, 0.4331], ["Ga", 0.6667, 0.1667, 0.4331], ["Ga", 0.8333, 0.5, 0.4331], ["Ga", 0.0, 0.8333, 0.4331], ["Ga", 1.0, 0.3333, 0.4331], ["N", 0.0, 0.5, 0.4194], ["N", 0.1667, 0.8333, 0.4194], ["N", 0.0, 0.0, 0.4194], ["N", 0.1667, 0.3333, 0.4194], ["N", 0.3333, 0.6667, 0.4194], ["N", 0.3333, 0.1667, 0.4194], ["N", 0.5, 0.5, 0.4194], ["N", 0.6667, 0.8333, 0.4194], ["N", 0.5, 0.0, 0.4194], ["N", 0.6667, 0.3333, 0.4194], ["N", 0.8333, 0.6667, 0.4194], ["N", 0.8333, 0.1667, 0.4194], ["Ga", 0.0, 0.5, 0.3776], ["Ga", 0.1667, 0.8333, 0.3776], ["Ga", 0.0, 0.0, 0.3776], ["Ga", 0.1667, 0.3333, 0.3776], ["Ga", 0.3333, 0.6667, 0.3776], ["Ga", 0.3333, 0.1667, 0.3776], ["Ga", 0.5, 0.5, 0.3776], ["Ga", 0.6667, 0.8333, 0.3776], ["Ga", 0.5, 0.0, 0.3776], ["Ga", 0.6667, 0.3333, 0.3776], ["Ga", 0.8333, 0.6667, 0.3776], ["Ga", 0.8333, 0.1667, 0.3776], ["N", 0.1667, 0.6667, 0.3639], ["N", 0.3333, 1.0, 0.3639], ["N", 0.1667, 0.1667, 0.3639], ["N", 0.3333, 0.5, 0.3639], ["N", 0.5, 0.8333, 0.3639], ["N", 0.5, 0.3333, 0.3639], ["N", 0.6667, 0.6667, 0.3639], ["N", 0.8333, 1.0, 0.3639], ["N", 0.6667, 0.1667, 0.3639], ["N", 0.8333, 0.5, 0.3639], ["N", 0.0, 0.8333, 0.3639], ["N", 1.0, 0.3333, 0.3639], ["H", 0.3333, 1.0, 0.3421], ["H", 0.1667, 0.1667, 0.3421], ["H", 0.3333, 0.5, 0.3421], ["H", 0.5, 0.8333, 0.3421], ["H", 0.6667, 0.6667, 0.3421], ["H", 0.6667, 0.1667, 0.3421], ["H", 0.8333, 0.5, 0.3421], ["H", 0.0, 0.8333, 0.3421], ["H", 1.0, 0.3333, 0.3421], ["Ga", 0.9911, 0.4899, 0.9989], ["Ga", 0.1678, 0.8338, 0.0014], ["Ga", 0.999, 0.9981, 0.0022], ["Ga", 0.1642, 0.3271, 0.0014], ["Ga", 0.3285, 0.6609, 1.0], ["Ga", 0.3292, 0.1642, 0.9994], ["Ga", 0.4944, 0.4966, 0.9984], ["Ga", 0.6672, 0.831, 0.0019], ["Ga", 0.4999, 0.9972, 0.9996], ["Ga", 0.6649, 0.3341, 0.9998], ["Ga", 0.8332, 0.663, 0.0008], ["Ga", 0.832, 0.162, 0.0006], ["N", 0.1603, 0.6597, 0.0125], ["N", 0.3365, 0.0017, 0.0139], ["N", 0.1665, 0.1641, 0.0152], ["N", 0.3302, 0.498, 0.0137], ["N", 0.4957, 0.828, 0.0136], ["N", 0.4962, 0.3318, 0.0133], ["N", 0.6639, 0.6611, 0.013], ["N", 0.833, 0.9982, 0.0151], ["N", 0.665, 0.165, 0.0129], ["N", 0.8319, 0.4962, 0.0145], ["N", 0.0001, 0.8308, 0.0141], ["N", 0.9977, 0.3293, 0.0138], ["Ga", 0.1654, 0.665, 0.0549], ["Ga", 0.3346, 0.0014, 0.0554], ["Ga", 0.1674, 0.1667, 0.056], ["Ga", 0.3334, 0.5, 0.0554], ["Ga", 0.499, 0.8327, 0.0554], ["Ga", 0.4993, 0.3332, 0.0549], ["Ga", 0.6659, 0.6651, 0.0551], ["Ga", 0.8337, 0.0004, 0.0562], ["Ga", 0.6663, 0.1667, 0.055], ["Ga", 0.8333, 0.4992, 0.0556], ["Ga", 0.0, 0.8329, 0.0557], ["Ga", 0.9997, 0.3331, 0.0554], ["N", 0.0, 0.5, 0.0692], ["N", 0.1667, 0.8333, 0.0692], ["N", 0.0, 0.0, 0.0692], ["N", 0.1667, 0.3333, 0.0692], ["N", 0.3333, 0.6667, 0.0692], ["N", 0.3333, 0.1667, 0.0692], ["N", 0.5, 0.5, 0.0692], ["N", 0.6667, 0.8333, 0.0692], ["N", 0.5, 0.0, 0.0692], ["N", 0.6667, 0.3333, 0.0692], ["N", 0.8333, 0.6667, 0.0692], ["N", 0.8333, 0.1667, 0.0692], ["Ga", 0.0, 0.5, 0.111], ["Ga", 0.1667, 0.8333, 0.111], ["Ga", 0.0, 0.0, 0.111], ["Ga", 0.1667, 0.3333, 0.111], ["Ga", 0.3333, 0.6667, 0.111], ["Ga", 0.3333, 0.1667, 0.111], ["Ga", 0.5, 0.5, 0.111], ["Ga", 0.6667, 0.8333, 0.111], ["Ga", 0.5, 0.0, 0.111], ["Ga", 0.6667, 0.3333, 0.111], ["Ga", 0.8333, 0.6667, 0.111], ["Ga", 0.8333, 0.1667, 0.111], ["N", 0.1667, 0.6667, 0.1247], ["N", 0.3333, 1.0, 0.1247], ["N", 0.1667, 0.1667, 0.1247], ["N", 0.3333, 0.5, 0.1247], ["N", 0.5, 0.8333, 0.1247], ["N", 0.5, 0.3333, 0.1247], ["N", 0.6667, 0.6667, 0.1247], ["N", 0.8333, 1.0, 0.1247], ["N", 0.6667, 0.1667, 0.1247], ["N", 0.8333, 0.5, 0.1247], ["N", 0.0, 0.8333, 0.1247], ["N", 1.0, 0.3333, 0.1247], ["Ga", 0.1667, 0.6667, 0.1665], ["Ga", 0.3333, 1.0, 0.1665], ["Ga", 0.1667, 0.1667, 0.1665], ["Ga", 0.3333, 0.5, 0.1665], ["Ga", 0.5, 0.8333, 0.1665], ["Ga", 0.5, 0.3333, 0.1665], ["Ga", 0.6667, 0.6667, 0.1665], ["Ga", 0.8333, 1.0, 0.1665], ["Ga", 0.6667, 0.1667, 0.1665], ["Ga", 0.8333, 0.5, 0.1665], ["Ga", 0.0, 0.8333, 0.1665], ["Ga", 1.0, 0.3333, 0.1665], ["N", 0.0, 0.5, 0.1802], ["N", 0.1667, 0.8333, 0.1802], ["N", 0.0, 0.0, 0.1802], ["N", 0.1667, 0.3333, 0.1802], ["N", 0.3333, 0.6667, 0.1802], ["N", 0.3333, 0.1667, 0.1802], ["N", 0.5, 0.5, 0.1802], ["N", 0.6667, 0.8333, 0.1802], ["N", 0.5, 0.0, 0.1802], ["N", 0.6667, 0.3333, 0.1802], ["N", 0.8333, 0.6667, 0.1802], ["N", 0.8333, 0.1667, 0.1802], ["Ga", 0.0, 0.5, 0.222], ["Ga", 0.1667, 0.8333, 0.222], ["Ga", 0.0, 0.0, 0.222], ["Ga", 0.1667, 0.3333, 0.222], ["Ga", 0.3333, 0.6667, 0.222], ["Ga", 0.3333, 0.1667, 0.222], ["Ga", 0.5, 0.5, 0.222], ["Ga", 0.6667, 0.8333, 0.222], ["Ga", 0.5, 0.0, 0.222], ["Ga", 0.6667, 0.3333, 0.222], ["Ga", 0.8333, 0.6667, 0.222], ["Ga", 0.8333, 0.1667, 0.222], ["N", 0.1667, 0.6667, 0.2357], ["N", 0.3333, 1.0, 0.2357], ["N", 0.1667, 0.1667, 0.2357], ["N", 0.3333, 0.5, 0.2357], ["N", 0.5, 0.8333, 0.2357], ["N", 0.5, 0.3333, 0.2357], ["N", 0.6667, 0.6667, 0.2357], ["N", 0.8333, 1.0, 0.2357], ["N", 0.6667, 0.1667, 0.2357], ["N", 0.8333, 0.5, 0.2357], ["N", 0.0, 0.8333, 0.2357], ["N", 1.0, 0.3333, 0.2357], ["H", 0.3333, 1.0, 0.2575], ["H", 0.1667, 0.1667, 0.2575], ["H", 0.3333, 0.5, 0.2575], ["H", 0.5, 0.8333, 0.2575], ["H", 0.6667, 0.6667, 0.2575], ["H", 0.6667, 0.1667, 0.2575], ["H", 0.8333, 0.5, 0.2575], ["H", 0.0, 0.8333, 0.2575], ["H", 1.0, 0.3333, 0.2575], ["O", 0.454, 0.4814, 0.9595], ["O", 0.1244, 0.4366, 0.919], ["O", 0.0597, 0.6645, 0.9248], ["Hf", 0.6311, 0.9225, 0.7181], ["Ta", 0.018, 0.7004, 0.6657], ["Ta", 0.7982, 0.8192, 0.6664], ["O", 0.6687, 0.6456, 0.6842], ["O", 0.9681, 0.8244, 0.6809], ["Ta", 0.0947, 0.8144, 0.8961], ["Ta", 0.0358, 0.5063, 0.7854], ["O", 0.8534, 0.3869, 0.9086], ["O", 0.6925, 0.3452, 0.6391], ["O", 0.3191, 0.1734, 0.9598], ["O", 0.6526, 0.8888, 0.8085], ["O", 0.3366, 0.6122, 0.75], ["O", 0.0884, 0.6825, 0.7982], ["O", 0.655, 0.3613, 0.8632], ["O", 0.8389, 0.5243, 0.6778], ["O", 0.8189, 0.7528, 0.7953], ["Ta", 0.5647, 0.7479, 0.8866], ["Ta", 0.9648, 0.8056, 0.8255], ["O", 0.4114, 0.5949, 0.9055], ["O", 0.6795, 0.8257, 0.6381], ["Ta", 0.57, 0.9884, 0.8323], ["Ta", 0.4197, 0.2547, 0.755], ["Ta", 0.4405, 0.8949, 0.6639], ["O", 0.7523, 0.1371, 0.9117], ["O", 0.3048, 0.3117, 0.9173], ["O", 0.3839, 0.881, 0.8097], ["O", 0.5142, 0.8167, 0.8571], ["O", 0.5062, 0.8546, 0.9159], ["O", 0.0977, 0.8018, 0.8578], ["Ta", 0.1371, 0.1301, 0.9353], ["Ta", 0.8615, 0.5434, 0.9329], ["Ta", 0.9343, 0.2968, 0.9305], ["O", 0.158, 0.318, 0.6388], ["O", 0.7316, 0.8743, 0.9065], ["O", 0.9575, 0.9952, 0.6391], ["Ta", 0.8508, 0.356, 0.6599], ["Hf", 0.6375, 0.1894, 0.8809], ["O", 0.6885, 0.855, 0.9637], ["O", 0.2823, 0.8564, 0.9044], ["O", 0.6176, 0.9977, 0.6792], ["O", 0.0019, 0.5127, 0.6403], ["O", 0.4787, 0.053, 0.8574], ["O", 0.0247, 0.0138, 0.9638], ["O", 0.4478, 0.4365, 0.7449], ["O", 0.0548, 0.527, 0.7453], ["O", 0.3694, 0.0736, 0.7726], ["Ta", 0.324, 0.4514, 0.7728], ["O", 0.5332, 0.4887, 0.6359], ["O", 0.169, 0.4971, 0.7024], ["O", 0.3484, 0.9854, 0.6815], ["O", 0.2263, 0.8562, 0.9639], ["O", 0.5095, 0.181, 0.9125], ["O", 0.9426, 0.4396, 0.9599], ["Ta", 0.0322, 0.3419, 0.7242], ["O", 0.6389, 0.0693, 0.7418], ["O", 0.1705, 0.4585, 0.7958], ["O", 0.8939, 0.2583, 0.754], ["O", 0.5294, 0.3297, 0.6843], ["O", 0.848, 0.3893, 0.7933], ["O", 0.6542, 0.8067, 0.7489], ["O", 0.1428, 0.7118, 0.6925], ["Ta", 0.298, 0.4679, 0.9341], ["O", 0.3351, 0.1688, 0.7209], ["O", 0.3663, 0.7303, 0.6406], ["O", 0.6128, 0.6252, 0.8669], ["Ta", 0.651, 0.4907, 0.6639], ["O", 0.8634, 0.3248, 0.6972], ["O", 0.855, 0.6502, 0.9626], ["O", 0.4263, 0.7922, 0.7045], ["O", 0.3182, 0.2832, 0.7857], ["O", 0.127, 0.9325, 0.8036], ["Ta", 0.2579, 0.8912, 0.7861], ["O", 0.6315, 0.1211, 0.8005], ["O", 0.1653, 0.3319, 0.7458], ["O", 0.5084, 0.9688, 0.9595], ["O", 0.3593, 0.1747, 0.639], ["O", 0.4888, 0.5882, 0.7948], ["O", 0.8247, 0.6678, 0.6383], ["O", 0.0033, 0.1681, 0.9193], ["Ta", 0.0419, 0.1663, 0.6607], ["O", 0.1586, 0.317, 0.9621], ["O", 0.8459, 0.6117, 0.8405], ["O", 0.5004, 0.0194, 0.6339], ["O", 0.6577, 0.3577, 0.9614], ["Ta", 0.6834, 0.9694, 0.9353], ["O", 0.7946, 0.9286, 0.6953], ["O", 0.8244, 0.1482, 0.961], ["Ta", 0.2494, 0.6712, 0.7241], ["Ta", 0.7292, 0.5481, 0.8715], ["O", 0.6151, 0.3115, 0.7561], ["O", 0.1715, 0.1298, 0.6774], ["Ta", 0.3361, 0.8215, 0.9399], ["O", 0.887, 0.672, 0.8972], ["O", 0.8718, 0.2101, 0.6406], ["O", 0.9158, 0.9012, 0.8471], ["O", 0.1194, 0.9879, 0.9098], ["O", 0.3159, 0.6504, 0.9581], ["O", 0.6706, 0.4868, 0.9144], ["O", 0.2414, 0.8038, 0.7497], ["Hf", 0.5002, 0.3191, 0.9351], ["Ta", 0.6549, 0.7551, 0.7865], ["O", 0.1386, 0.8114, 0.6367], ["Ta", 0.715, 0.2237, 0.7686], ["Ta", 0.3534, 0.1555, 0.6791], ["O", 0.7277, 0.1112, 0.8534], ["O", 0.9951, 0.1995, 0.6966]]}, "definitions": "The barrier for holes is the channel's valence edge less the insulator's, and that for electrons is the insulator's conduction edge less the channel's. By our own rule, the glass's valence edge passes over one filled level for every 20 anions, which in oxides usually puts it 0.2 to 0.7 eV under the highest, and with nitrogen can put it further. Its conduction edge passes over up to as many empty levels that are spread over fewer than ten atoms.", "run_times": ["r²SCAN and HSE06 on the channel's crystal (4 atoms): 11 s on 16 vCPUs (Intel Xeon).", "melt, quench and vibrations of the glass with PET-MAD, 6 runs (100 atoms): 1,590 to 1,985 s each on 4 vCPUs (AMD EPYC).", "r²SCAN relaxation of the glass in the DFT code, 6 runs (100 atoms): 165 to 435 s each on 16 vCPUs (AMD EPYC, Intel Xeon).", "levels of the glass in the DFT code, once with HSE06 and twice with dielectric-dependent PBE0, 6 runs (100 atoms): 236 to 501 s each on 16 vCPUs (AMD EPYC).", "melt and quench of the insulator on the channel with PET-MAD, 10 runs (277 atoms): 744 to 1,832 s each on 16 vCPUs (AMD EPYC, Intel Xeon).", "r²SCAN relaxation of the stack in the DFT code, 10 runs (367 atoms): 449 to 983 s each on 16 vCPUs (AMD EPYC, Intel Xeon)."]}